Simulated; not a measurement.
{"formula": "NaGe3P3", "space_group": "Pmc2_1", "property": "an insulator's quasiparticle gap, with spin–orbit coupling", "method": {"name": "G₀W₀ with spin–orbit coupling, starting from the crystal as relaxed in r²SCAN", "program": "dft", "run_in": "G₀W₀ with spin–orbit coupling", "as_run": ["G₀W₀ from r²SCAN, by the DFT code, on the structure that r²SCAN relaxed in the DFT code, with the screening's full dependence on frequency and without phonons. Each band edge is then moved as spin–orbit coupling moves it in r²SCAN."], "by_quantity": ["band gap, least direct gap: G₀W₀ from r²SCAN, plus r²SCAN's shift by spin–orbit coupling"], "in_general": "One step of many-body perturbation theory corrects the band edges, usually r²SCAN's. With elements beyond Ni, each then moves as spin–orbit coupling moves it in r²SCAN. Excitons and phonons are left out. On 23 heavy-atom crystals it missed measured gaps by 0.2 eV on average and 0.9 at worst, mostly too wide. Beyond those, CsF's was 0.8 too narrow. Copper's filled d levels make gaps about 1 eV too narrow, probably partly because our basis is incomplete. The DFT code calculates the quasiparticle levels, and r²SCAN's with and without the coupling. Our own scripts extrapolate the first in plane waves and k-points, interpolate them onto the crystal's denser bands, and add the coupling's effect.", "caveats": ["No parameter was fitted to measurement, but r²SCAN is G₀W₀'s usual start here because it came nearest to measured gaps in tests, which may have included this crystal."]}, "notes": ["G₀W₀ from r²SCAN, by the DFT code, on the structure that r²SCAN relaxed in the DFT code, with the screening's full dependence on frequency and without phonons. Each band edge is then moved as spin–orbit coupling moves it in r²SCAN."], "values": {"band_gap_by_G₀W₀_plus_r²SCAN's_shift_by_spin–orbit_coupling_in_eV": 2.02, "least_direct_gap_by_G₀W₀_plus_r²SCAN's_shift_by_spin–orbit_coupling_in_eV": 2.28, "excess_of_the_least_direct_gap_over_the_band_gap_by_G₀W₀_plus_r²SCAN's_shift_by_spin–orbit_coupling_in_eV": 0.25}, "structure": {"cell": {"a": 3.63, "b": 8.412, "c": 10.444}, "sites": [["Na", "2a", 0, 0.1345, 0], ["Ge", "2a", 0, 0.2053, 0.2854], ["Ge", "2a", 0, 0.502, 0.8508], ["Ge", "2b", 0.5, 0.317, 0.5853], ["P", "2a", 0, 0.2725, 0.7209], ["P", "2b", 0.5, 0.129, 0.4226], ["P", "2b", 0.5, 0.434, 0.9875]], "relaxed_in": "r²SCAN", "starting_structure": "a measured one from the Crystallography Open Database"}, "notes_on_the_results": {"notes": ["Band gap in G₀W₀, with spin–orbit coupling: 2.02 eV, indirect, from the zone-boundary point k = (0, 0, 0.5) to the zone-boundary point k = (0.5, 0, 0). The least direct gap is 2.28 eV, at a point near k = (0, 0, 0.44). Here k is in the reciprocal axes of the conventional cell. Without the coupling the band gap is 2.03 eV. The steps and the error that follow are of that gap.", "In r²SCAN, G₀W₀'s two edge states lie 1.40 eV apart. With bare exact exchange in place of r²SCAN's exchange and correlation they would lie 6.5 eV apart, so screening takes back 4.5 eV. The quasiparticles' weights Z are 0.76 at the top and 0.78 at the bottom.", "Convergence: 32 k-points, with the screening and the empty bands cut off at 100 eV, give an unconverged 1.99 eV. Extrapolating the mesh, from 20 and 32 points, changes that by −0.01 eV. Extrapolating the basis, by runs with harder PAW files and cutoffs of up to 260 eV on a coarser mesh, and by a remainder that is fitted to higher cutoffs in small cells, changes it by +0.05 eV. The numerical error is about ±0.06 eV, mostly from the basis."], "on_the_method": {"caveats": ["The numerical error is about ±0.06 eV, mostly from the basis."], "uncertainty_of_the_calculation": {"band gap": "0.06 eV"}}}, "run_times": {"this_calculation": ["G₀W₀@r²SCAN quasiparticle energies with their ground state, 3 runs (14 atoms): from 46 s (20 k-points, 790 bands, 100 eV screening cutoff) to 3.4 min (3 k-points, 3,101 bands, 260 eV screening cutoff) on 16 vCPUs (Intel Xeon), summing to 5.4 min.", "G₀W₀@r²SCAN quasiparticle energies with their ground state, 3 runs (14 atoms, 3 k-points): from 73 s (790 bands, 100 eV screening cutoff) to 5.6 min (1,601 bands, 165 eV screening cutoff) on 4 vCPUs (Intel Xeon), summing to 9.2 min.", "r²SCAN single point with band energies, 2 runs (14 atoms, 32 k-points): 29 s (bands at 1 k-point) and 44 s (bands at 14 k-points) on 4 vCPUs (Intel Xeon).", "r²SCAN+SOC single point with band energies (14 atoms, 32 k-points, with a search for the band edges over many further k-points): 33 s on 16 vCPUs (Intel Xeon).", "Together these used 2.3 vCPU-hours."]}}